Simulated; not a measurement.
{"title": "On LaF₃(0001), SiBr(CH₃)₃ hands one Br to one La atom, and leaves with one of the surface's halogen atoms", "sort": "barrier of a ligand exchange", "process": "A model of a step in thermal atomic layer etching. Materials and reagents are varied systematically, so this pair needn't be a known or workable etch.", "equation": "F* + SiBr(CH₃)₃ → Br* + SiF(CH₃)₃", "notation": "A star marks what is bound to the surface. Each gas is the one written molecule, though some would condense or form dimers, as those of Al and Ga do strongly.", "surface": "LaF₃(0001). The reacting atom is one of the top La atoms, chosen for its low coordination. It starts with 9 F as neighbours, of which no F is terminal. Only paths that hand the ligand to that atom were searched.", "series": [{"series": "On fluorides and fluorinated surfaces, SiBr(CH₃)₃ hands one Br to a metal atom, and leaves with one of the surface's halogen atoms", "what_changes": "the surface", "here": "LaF₃(0001)"}, {"series": "On LaF₃(0001), a reagent hands one Br to one La atom, and leaves with one of the surface's halogen atoms", "what_changes": "the reagent", "here": "SiBr(CH₃)₃"}, {"series": "On LaF₃(0001), Si(CH₃)₃L hands one L to one La atom, and leaves with one of the surface's halogen atoms", "what_changes": "the ligand L", "here": "Br"}], "method": {"slab": "The slab was cut from the crystal, at r²SCAN+rVV10's lattice, as a stoichiometric and nonpolar one whose ending the learned potential PET-MAD chose. Both its sides were relaxed in r²SCAN+rVV10 before its lowest atoms were held. For this record DFT relaxed all but the 24 held atoms of the slab's 108 (La₂₇F₈₁), in a periodic cell of 12.39 by 12.39 Å at 60° (1.33 nm²) that is 27.5 Å high.", "dft": "Plane-wave PAW DFT, with a cutoff of 570 eV (around which the plane waves fade out), the Γ point alone, Gaussian smearing of 0.02 eV and a dipole correction. Each gas is one molecule in a box, at the same cutoff. Structures were converged on r²SCAN+rVV10's own forces, to 0.03 eV/Å unless a doubt says otherwise, by our optimiser, in which a learned potential only chooses the next point. Each energy is then a single point with a search for lower electronic states, magnetic ones included. The values in HSE06-D3(BJ), rev-vdW-DF2, RPBE and ωB97M-V are such single points on r²SCAN+rVV10's structures, and not those methods' own minima or saddles. RPBE has no dispersion term, so can put a state that dispersion binds, as it does a large adsorbed molecule, far too high.", "search": "Paths were searched with the potential PET-MAD (PET-MAD-S 1.6, learned from r²SCAN without spin), with D3(BJ) added. From 16 choices of reacting atoms it relaxed 218 poses with the bonds half made, tried to climb from 34 of them to saddles, and drove the bonds from 20 other starts, and found 26 paths, repeats included. The choices were of these sorts: Si goes to a bridging F of the same La atom; Si goes to a bridging F that isn't bonded to that La atom. 4 of the lowest paths were then tried in DFT. The record gives one that runs downhill from the gas if there is one, and otherwise the lowest, preferring those without side reactions. Each saddle has a negative curvature in DFT, and was followed down on both sides. A lower path, or another reaction altogether, may exist. Any barrier between the gas and the path's start wasn't searched for in DFT. Where a path's products lie above its saddle, it was ranked mostly by their energy in the potential. The potential also searched for deeper bound states, from about 30 starts in which the ligand had already passed.", "zero_point_terms": "They are harmonic, from the vibrations of 17 atoms at and around the reacting bonds, with all the others held.", "warnings": "The optimiser's points go through the program's interface for dynamics, which can warn of a trajectory's energy whenever the search jumps to an unrelated structure. A real change of electronic state at a given structure shows against its single point, and is then listed as a doubt."}, "known_errors": ["This sort missed our check against the temperatures at which chlorosilanes begin to exchange Cl for F on fluoride powders, which tests only an order. Over 14 cases, the path's highest point over the free reagent in r²SCAN+rVV10 put 16 of 22 like pairs (73%) in the measured order, where the mark was 75% and chance gives 50%. No other reagent or sort of surface was tested. Si(CH₃)₄, which doesn't react, lay above SiCl₄ on 5 of the 5 fluorides that have both values, where the mark was 5 of 6. No single step's measured barrier was found.", "A search with twice the effort and another seed led DFT to a highest saddle or a product over 0.1 eV lower in 8 of 28 repeated cases (by up to 1.19 eV), and to another sort of outcome in 3. On bare oxides alone, it found a lower one in 4 of 7. A finer k-mesh changed 14 cases' energies by 0.003 eV on average (0.4% of their mean size), and by at most 0.01.", "Molecules and crystals passed our check of the changes between like cases, against measured or tabulated enthalpies, which include the vibrations that these energies lack. r²SCAN+rVV10's mean errors, with their shares of the enthalpies' mean size, were 0.17 eV (5%) for 19 sublimations of halides, 0.10 eV (9%) for 13 gaseous dimers and adducts, 0.31 eV (33%) for 9 gas reactions that each exchange two to four F for Cl (half of it from InF₃ alone) and 0.33 eV (35%) for 4 reactions that form gaseous acetylacetonates. In the first two groups its values mostly lie above the enthalpies. On r²SCAN+rVV10's structures the four shares were 4, 8, 50 and 52% in HSE06-D3(BJ); 11, 10, 39 and 46% in rev-vdW-DF2; 43, 42, 41 and 53% in RPBE; 4, 5, 35 and 24% in ωB97M-V.", "Energies are electronic ones, extrapolated to no smearing, with no zero-point, thermal or entropy terms and no spin–orbit coupling. They hold for this slab and coverage, and the slab's size wasn't varied for this case."], "doubts": ["Some of these results are doubtful; see the notes after them."], "reacting_bonds": {"site_and_mechanism": "Si goes to a bridging F of the same La atom", "bonds_to_form": ["Br110–La27", "Si109–F99"], "bonds_to_break": ["Si109–Br110"], "bonds_free_to_break_or_stay": ["F99–La14", "F99–La27"]}, "outcome": "One saddle was found on the path. Off this path, a larger rise is the leaving molecule's desorption (with any later settling of the surface), after the exchange, from the most strongly bound state that a separate search found.", "values": [{"quantity": "barrier", "definition": "The energy of the saddle less that of the path's start.", "eV": {"r²SCAN+rVV10": 0.7, "HSE06-D3(BJ)": 0.74, "rev-vdW-DF2": 0.77, "RPBE": 1.18, "ωB97M-V": 0.7}, "agreement": "The slab's 4 methods with dispersion span 0.07 eV, or 10% of r²SCAN+rVV10's value.", "zero_point_term_to_add_eV": {"r²SCAN+rVV10": 0.02}}, {"quantity": "saddle's energy from the gas", "definition": "The energy of the saddle less that of the reactants apart. It's negative where the saddle lies below the gas's level.", "eV": {"r²SCAN+rVV10": 0.06, "HSE06-D3(BJ)": -0.01, "rev-vdW-DF2": 0.27, "RPBE": 1.52, "ωB97M-V": 0.03}, "agreement": "The slab's 4 methods with dispersion lie on both sides of zero, and span 0.28 eV. RPBE, without dispersion, has the same sign as r²SCAN+rVV10.", "zero_point_term_to_add_eV": {"r²SCAN+rVV10": 0.05}}, {"quantity": "reverse barrier", "definition": "The energy of the saddle less that of the path's end.", "eV": {"r²SCAN+rVV10": 0.43, "HSE06-D3(BJ)": 0.49, "rev-vdW-DF2": 0.4, "RPBE": 0.52, "ωB97M-V": 0.42}, "agreement": "The slab's 4 methods with dispersion span 0.09 eV, or 21% of r²SCAN+rVV10's value.", "zero_point_term_to_add_eV": {"r²SCAN+rVV10": 0.0}}, {"quantity": "largest rise", "definition": "Each method's own largest rise from one state to a later one, between the reactants and the products, among the path's states that it calculated. In r²SCAN+rVV10 it's from the path's start to the saddle.", "eV": {"r²SCAN+rVV10": 0.7, "HSE06-D3(BJ)": 0.74, "rev-vdW-DF2": 0.77, "RPBE": 1.52, "ωB97M-V": 0.7}, "agreement": "The slab's 4 methods with dispersion span 0.07 eV, or 10% of r²SCAN+rVV10's value.", "zero_point_term_to_add_eV": {"r²SCAN+rVV10": 0.02}}, {"quantity": "adsorption energy", "definition": "The energy of the path's start less that of the reactants apart. It's negative where the gas binds, before it reacts. Only places near the reacting sites were searched.", "eV": {"r²SCAN+rVV10": -0.64, "HSE06-D3(BJ)": -0.74, "rev-vdW-DF2": -0.49, "RPBE": 0.34, "ωB97M-V": -0.66}, "agreement": "The slab's 4 methods with dispersion agree on the sign, and span 0.25 eV, or 39% of r²SCAN+rVV10's value. RPBE, without dispersion, has the opposite sign to r²SCAN+rVV10.", "zero_point_term_to_add_eV": {"r²SCAN+rVV10": 0.03}}, {"quantity": "reaction energy", "definition": "The energy of the products apart less that of the reactants apart. It's negative where the step releases energy. The surface after was relaxed from this path's end, and may not be in its lowest form.", "eV": {"r²SCAN+rVV10": -0.65, "HSE06-D3(BJ)": -0.73, "rev-vdW-DF2": -0.54, "RPBE": -0.32, "ωB97M-V": -0.7}, "agreement": "The slab's 4 methods with dispersion agree on the sign, and span 0.19 eV, or 29% of r²SCAN+rVV10's value. RPBE, without dispersion, has the same sign as r²SCAN+rVV10.", "zero_point_term_to_add_eV": {"r²SCAN+rVV10": 0.01}}, {"quantity": "reaction energy before anything leaves", "definition": "The energy of the path's end less that of the reactants apart.", "eV": {"r²SCAN+rVV10": -0.37, "HSE06-D3(BJ)": -0.5, "rev-vdW-DF2": -0.12, "RPBE": 1.0, "ωB97M-V": -0.39}, "agreement": "The slab's 4 methods with dispersion agree on the sign, and span 0.38 eV, or 103% of r²SCAN+rVV10's value. RPBE, without dispersion, has the opposite sign to r²SCAN+rVV10.", "zero_point_term_to_add_eV": {"r²SCAN+rVV10": 0.05}}, {"quantity": "desorption energy of what leaves", "definition": "The energy of the products apart less that of the path's end. It includes the surface's relaxation afterwards, and no barrier to it was searched for.", "eV": {"r²SCAN+rVV10": -0.28, "HSE06-D3(BJ)": -0.23, "rev-vdW-DF2": -0.41, "RPBE": -1.32, "ωB97M-V": -0.31}, "agreement": "The slab's 4 methods with dispersion agree on the sign, and span 0.18 eV, or 64% of r²SCAN+rVV10's value. RPBE, without dispersion, has the same sign as r²SCAN+rVV10.", "zero_point_term_to_add_eV": {"r²SCAN+rVV10": -0.04}}, {"quantity": "energy of the deepest bound state that a separate search found", "definition": "From the reactants apart. The potential proposed it, and DFT relaxed it. The way into it wasn't calculated. In it the exchange is done, and the molecule that is to leave is still adsorbed. It has the bonds La14–Br110 3.06, La15–Br110 3.22, La27–F99 2.55, La27–Br110 3.30, F99–Si109 1.64, Si109–C111 1.86, Si109–C115 1.86 and Si109–C119 1.85 Å.", "eV": {"r²SCAN+rVV10": -1.46, "HSE06-D3(BJ)": -1.6, "rev-vdW-DF2": -1.2, "RPBE": -0.2, "ωB97M-V": -1.54}, "agreement": "The slab's 4 methods with dispersion agree on the sign, and span 0.40 eV, or 27% of r²SCAN+rVV10's value. RPBE, without dispersion, has the same sign as r²SCAN+rVV10."}, {"quantity": "rise from that state", "definition": "The energy of the leaving gas and the surface after the step, less that state's. It is the leaving molecule's desorption (with any later settling of the surface), after the exchange, from the most strongly bound state that a separate search found. It matters only if the molecule reaches that state. The other values count from the path's own states.", "eV": {"r²SCAN+rVV10": 0.8, "HSE06-D3(BJ)": 0.87, "rev-vdW-DF2": 0.66, "RPBE": -0.12, "ωB97M-V": 0.84}, "agreement": "The slab's 4 methods with dispersion span 0.21 eV, or 26% of r²SCAN+rVV10's value. RPBE, without dispersion, has the opposite sign to r²SCAN+rVV10."}], "rate_constants": {"about": "log₁₀ of rates in s⁻¹ over one saddle at one site, by harmonic transition-state theory. Each takes its method's energies, and r²SCAN+rVV10's quantum vibrations of the atoms that the zero-point terms cover, with those under 50 cm⁻¹ raised to that. The spread is that of the methods with dispersion. It isn't the whole error, since tunnelling, other paths, anharmonic motion and the other atoms' entropy are left out. None is given where a barrier is too low for the theory, or from a molecule that the method binds by under 3kT. They haven't been checked against measurements, and aren't rates of growth or etching.", "tables": [{"of": "From the gas over the saddle. It's for a free site and an ideal gas at 1 Torr, and holds while adsorbed molecules mostly desorb again. None is given where they would mostly fill the site.", "rates": [{"celsius": 150, "log10_per_second": {"r²SCAN+rVV10": -2.1, "HSE06-D3(BJ)": -1.2, "rev-vdW-DF2": -4.6, "RPBE": -19.4, "ωB97M-V": -1.7}, "spread_in_decades": 3.4}, {"celsius": 250, "log10_per_second": {"r²SCAN+rVV10": -1.7, "HSE06-D3(BJ)": -1.0, "rev-vdW-DF2": -3.8, "RPBE": -15.8, "ωB97M-V": -1.5}, "spread_in_decades": 2.8}, {"celsius": 350, "log10_per_second": {"r²SCAN+rVV10": -1.5, "HSE06-D3(BJ)": -0.9, "rev-vdW-DF2": -3.2, "RPBE": -13.3, "ωB97M-V": -1.2}, "spread_in_decades": 2.3}]}, {"of": "From the path's start over the saddle. The molecule can desorb instead, so this doesn't rank gases by how readily they react.", "rates": [{"celsius": 150, "log10_per_second": {"r²SCAN+rVV10": 3.0, "HSE06-D3(BJ)": 2.5, "rev-vdW-DF2": 2.2, "RPBE": null, "ωB97M-V": 3.0}, "spread_in_decades": 0.8}, {"celsius": 250, "log10_per_second": {"r²SCAN+rVV10": 4.5, "HSE06-D3(BJ)": 4.2, "rev-vdW-DF2": 3.9, "RPBE": null, "ωB97M-V": 4.6}, "spread_in_decades": 0.7}, {"celsius": 350, "log10_per_second": {"r²SCAN+rVV10": 5.6, "HSE06-D3(BJ)": 5.3, "rev-vdW-DF2": 5.1, "RPBE": null, "ωB97M-V": 5.6}, "spread_in_decades": 0.5}]}]}, "states": {"about": "All of these are r²SCAN+rVV10's, unless a key names another method. An atom's number is its place in the cell, and a bonded neighbour is any atom within about 1.3 times the sum of the covalent radii, which at a saddle can be a mere contact. Energies count from the surface before the step, with any arriving gas far away. An imaginary wavenumber is from DFT's curvature along a direction that the optimiser's model gave, so its size is a lower limit. A slab's gap and edges are those of the whole thin slab at its k-points, surface states and underside included, so they aren't the material's own. Where a molecule has no bound empty level, its LUMO is a state of its box. The dipole is the whole cell's, and is positive where its positive end is on top.", "in_order": [{"state": "the surface before the step", "is": "a minimum", "lengths_Å": {"F99–La14": 2.37, "F99–La27": 2.43}, "bonded_neighbours_Å": {"La14": "9 F at 2.37 to 2.97", "La27": "9 F at 2.37 to 2.97", "F99": "La14 2.37, La27 2.43"}, "bader_charges_e": {"La14": 2.39, "La27": 2.39, "F99": -0.79}, "gap_eV": {"r²SCAN+rVV10": 6.93, "HSE06-D3(BJ)": 9.03}, "band_edges_from_the_vacuum_eV": {"r²SCAN+rVV10": {"highest_filled": -8.97, "lowest_empty": -2.04}, "HSE06-D3(BJ)": {"highest_filled": -10.03, "lowest_empty": -1.0}}, "dipole_e_Å": 0.01}, {"state": "the arriving gas", "is": "a molecule of SiC₃H₉Br", "lengths_Å": {"Si109–Br110": 2.25}, "bonded_neighbours_Å": {"Si109": "C111 1.86, C115 1.86, C119 1.86, Br110 2.25", "Br110": "Si109 2.25"}, "bader_charges_e": {"Si109": 2.9, "Br110": -0.76}, "homo_lumo_gap_eV": {"r²SCAN+rVV10": 6.69, "HSE06-D3(BJ)": 6.89}}, {"state": "the path's start", "is": "a minimum", "energy_eV": -0.64, "lengths_Å": {"Br110–La27": 3.38, "Si109–F99": 3.26, "Si109–Br110": 2.28, "F99–La14": 2.37, "F99–La27": 2.41}, "bonded_neighbours_Å": {"La14": "9 F at 2.37 to 2.85", "La27": "9 F at 2.39 to 2.90, Br110 3.38", "F99": "La14 2.37, La27 2.41", "Si109": "C111 1.85, C115 1.86, C119 1.87, Br110 2.28", "Br110": "Si109 2.28, La27 3.38"}, "bader_charges_e": {"La14": 2.39, "La27": 2.38, "F99": -0.8, "Si109": 2.88, "Br110": -0.72, "sum over the atoms from the gas": 0.06}, "gap_eV": {"r²SCAN+rVV10": 5.46, "HSE06-D3(BJ)": 6.86}, "dipole_e_Å": 0.36}, {"state": "the saddle", "is": "a saddle", "energy_eV": 0.06, "lengths_Å": {"Br110–La27": 3.05, "Si109–F99": 1.92, "Si109–Br110": 2.55, "F99–La14": 2.57, "F99–La27": 2.65}, "angles_deg": {"Si109–Br110–La27": 95, "F99–La27–Br110": 59, "Br110–Si109–F99": 77, "La14–F99–Si109": 125, "La27–F99–Si109": 129}, "imaginary_wavenumber_per_cm": 87, "bonded_neighbours_Å": {"La14": "9 F at 2.38 to 2.76", "La27": "9 F at 2.40 to 2.83, Br110 3.05", "F99": "Si109 1.92, La14 2.57, La27 2.65", "Si109": "C119 1.87, C115 1.89, C111 1.90, F99 1.92, Br110 2.55", "Br110": "Si109 2.55, La27 3.05"}, "bader_charges_e": {"La14": 2.39, "La27": 2.36, "F99": -0.87, "Si109": 2.9, "Br110": -0.66}, "gap_eV": {"r²SCAN+rVV10": 4.5, "HSE06-D3(BJ)": 6.12}, "dipole_e_Å": -0.09}, {"state": "the path's end", "is": "a minimum", "energy_eV": -0.37, "lengths_Å": {"Br110–La27": 2.9, "Si109–F99": 1.7, "Si109–Br110": 3.51, "F99–La14": 2.59, "F99–La27": 2.85}, "bonded_neighbours_Å": {"La14": "9 F at 2.38 to 2.73", "La27": "9 F at 2.41 to 2.90, Br110 2.90", "F99": "Si109 1.70, La14 2.59, La27 2.85", "Si109": "F99 1.70, C115 1.85, C119 1.85, C111 1.86", "Br110": "La27 2.90"}, "bader_charges_e": {"La14": 2.39, "La27": 2.33, "F99": -0.89, "Si109": 3.02, "Br110": -0.71}, "gap_eV": {"r²SCAN+rVV10": 3.63, "HSE06-D3(BJ)": 5.24}, "dipole_e_Å": -0.06}, {"state": "the surface after the step", "is": "a minimum", "lengths_Å": {"Br110–La27": 3.22}, "bonded_neighbours_Å": {"La14": "8 F at 2.42 to 2.82, Br110 3.07", "La27": "8 F at 2.37 to 2.83, Br110 3.22", "Br110": "La14 3.07, La27 3.22, La15 3.24"}, "bader_charges_e": {"La14": 2.36, "La27": 2.37, "Br110": -0.71}, "gap_eV": {"r²SCAN+rVV10": 5.41, "HSE06-D3(BJ)": 7.08}, "band_edges_from_the_vacuum_eV": {"r²SCAN+rVV10": {"highest_filled": -7.75, "lowest_empty": -2.34}, "HSE06-D3(BJ)": {"highest_filled": -8.3, "lowest_empty": -1.22}}, "dipole_e_Å": -0.17, "other_bonds_since_the_reactants": "La14–Br110 and La15–Br110 formed"}, {"state": "the leaving gas", "is": "a molecule of SiC₃H₉F", "lengths_Å": {"Si109–F99": 1.61}, "bonded_neighbours_Å": {"F99": "Si109 1.61", "Si109": "F99 1.61, C115 1.86, C119 1.86, C111 1.86"}, "bader_charges_e": {"F99": -0.88, "Si109": 3.06}, "homo_lumo_gap_eV": {"r²SCAN+rVV10": 7.31, "HSE06-D3(BJ)": 7.63}}]}, "structures": {"about": "Positions in Å of the reacting groups and the atoms that hold them, with the vacuum along +z. The minima and saddles are r²SCAN+rVV10's. The slab is periodic in its plane, so two bonded atoms may be printed a cell apart.", "the path's start": "La14 2.19 -1.18 14.44; La27 4.10 2.27 14.52; F99 2.59 0.79 15.69; Si109 2.33 1.80 18.77; Br110 3.90 3.12 17.79; C111 2.99 0.07 18.82; H112 3.84 0.00 19.50; H113 2.22 -0.62 19.16; H114 3.32 -0.24 17.83; C115 2.13 2.52 20.48; H116 1.77 3.55 20.43; H117 1.41 1.94 21.05; H118 3.08 2.52 21.02; C119 0.73 1.96 17.82; H120 0.58 2.98 17.46; H121 0.75 1.26 16.98; H122 -0.12 1.70 18.45", "the saddle": "La14 2.17 -1.21 14.46; La27 4.18 2.33 14.56; F99 2.51 0.84 15.97; Si109 2.14 0.89 17.85; Br110 3.92 2.70 17.57; C111 1.76 -0.95 17.65; H112 1.40 -1.37 18.59; H113 0.95 -1.15 16.92; H114 2.65 -1.53 17.38; C115 2.69 0.86 19.66; H116 2.81 1.85 20.08; H117 1.94 0.30 20.23; H118 3.64 0.34 19.77; C119 0.60 1.93 17.67; H120 0.80 2.89 17.19; H121 -0.20 1.39 17.15; H122 0.19 2.18 18.66", "the path's end": "La14 2.16 -1.25 14.41; La27 4.20 2.37 14.65; F99 2.58 0.59 16.19; Si109 2.27 0.22 17.82; Br110 4.19 3.14 17.44; C111 1.51 -1.47 17.68; H112 1.20 -1.78 18.69; H113 0.62 -1.54 17.06; H114 2.24 -2.22 17.36; C115 3.86 0.08 18.76; H116 4.03 0.93 19.41; H117 3.85 -0.84 19.34; H118 4.69 0.05 18.06; C119 1.01 1.48 18.31; H120 1.41 2.49 18.19; H121 0.10 1.36 17.73; H122 0.73 1.35 19.36", "the deeper bound state": "La14 2.09 -1.35 14.48; La15 0.02 2.47 14.50; La27 4.14 2.35 14.52; F38 2.23 -0.92 12.09; F55 3.93 -2.71 13.27; F56 0.51 -2.60 13.15; F59 2.09 -3.70 15.13; F65 6.47 1.21 13.30; F75 4.29 2.18 12.08; F83 4.07 4.55 13.32; F84 2.02 1.63 13.35; F85 3.99 0.03 13.87; F86 2.13 3.73 15.02; F87 6.24 3.61 14.70; F90 0.01 -0.02 14.13; F92 4.14 -1.87 15.70; F96 -0.30 -2.38 15.53; F98 5.64 0.92 15.72; F99 4.38 3.22 16.90; Si109 4.13 4.05 18.30; Br110 1.97 0.92 16.54; C111 5.59 5.18 18.49; H112 5.71 5.49 19.53; H113 6.51 4.67 18.19; H114 5.48 6.08 17.89; C115 2.51 4.94 18.16; H116 1.78 4.34 17.62; H117 2.09 5.13 19.16; H118 2.62 5.91 17.66; C119 4.09 2.73 19.59; H120 5.02 2.15 19.59; H121 3.96 3.15 20.59; H122 3.27 2.03 19.41"}, "notes_on_the_results": {"doubts": ["What leaves is still bonded at the path's end (La14–F99), yet its leaving costs little or nothing. The surface's rearrangement afterwards probably hides that cost, so the desorption energy and the largest rise may be far too low."]}, "run_times": ["search for a molecule's low forms with the learned potential OrbMol-v2, 2 runs (14 atoms): 22 to 25 s each on 8 vCPUs (AMD EPYC, Intel Xeon).", "search for the step's paths with the learned potential PET-MAD and D3(BJ) (122 atoms): 3,393 s on 16 vCPUs (Intel Xeon).", "r²SCAN+rVV10 relaxation, with the learned potential PET-MAD choosing the steps, 13 runs (108 to 122 atoms): 36 to 300 s each on 16 vCPUs (AMD EPYC, AMD EPYC 9755, Intel Xeon, Intel Xeon 6975P-C, Intel Xeon Platinum 8259CL).", "r²SCAN+rVV10 single point, with a search for lower electronic states, 16 runs (108 to 122 atoms): 63 to 273 s each on 16 vCPUs (AMD EPYC, AMD EPYC 9755, Intel Xeon, Intel Xeon 6975P-C, Intel Xeon Platinum 8259CL, Intel Xeon Platinum 8488C).", "r²SCAN+rVV10 relaxation of a molecule in the DFT code, with the learned potential PET-MAD choosing the steps, 3 runs (14 atoms): 24 to 34 s each on 8 vCPUs (AMD EPYC, AMD EPYC 9755, Intel Xeon).", "r²SCAN+rVV10 single point of a molecule in the DFT code, with a search for lower electronic states, 5 runs (14 atoms): 28 to 63 s each on 8 vCPUs (AMD EPYC, AMD EPYC 9755, Intel Xeon).", "r²SCAN+rVV10 search for saddles and their ends in the DFT code, with the learned potential PET-MAD choosing the steps (122 atoms): 1,052 s on 16 vCPUs (AMD EPYC).", "rev-vdW-DF2 single point of a molecule in the DFT code, with a search for lower electronic states, 4 runs (14 atoms): 30 to 108 s each on 8 vCPUs (AMD EPYC, Intel Xeon).", "RPBE single point of a molecule in the DFT code, with a search for lower electronic states, 4 runs (14 atoms): 15 to 47 s each on 8 vCPUs (AMD EPYC, AMD EPYC 9755, Intel Xeon).", "HSE06-D3(BJ) single point of a molecule in the DFT code, with a search for lower electronic states, 3 runs (14 atoms): 38 to 61 s each on 8 vCPUs (AMD EPYC, AMD EPYC 9755).", "ωB97M-V single point of a molecule in the DFT code, with a search for lower electronic states, 2 runs (14 atoms): 134 to 267 s each on 8 vCPUs (AMD EPYC 9755, Intel Xeon).", "rev-vdW-DF2 single point, with a search for lower electronic states, 4 runs (108 to 122 atoms): 46 to 128 s each on 16 vCPUs (AMD EPYC, Intel Xeon, Intel Xeon 6975P-C).", "RPBE single point, with a search for lower electronic states, 4 runs (108 to 122 atoms): 44 to 84 s each on 16 vCPUs (AMD EPYC, Intel Xeon 6975P-C).", "HSE06-D3(BJ) single point, with a search for lower electronic states (108 atoms): 15 s on one H200.", "ωB97M-V single point, with a search for lower electronic states, 2 runs (108 atoms): 28 to 36 s each on one H200.", "rev-vdW-DF2 single points on 4 structures in the DFT code, with a search for lower electronic states (122 atoms): 360 s on 16 vCPUs (Intel Xeon).", "RPBE single points on 4 structures in the DFT code, with a search for lower electronic states (122 atoms): 221 s on 16 vCPUs (AMD EPYC).", "HSE06-D3(BJ) single points on 4 structures in the DFT code, with a search for lower electronic states (122 atoms): 81 s on one H100.", "ωB97M-V single points on 4 structures in the DFT code, with a search for lower electronic states (122 atoms): 166 s on one H100.", "r²SCAN+rVV10 force constants by finite differences in the DFT code, 5 runs (108 to 122 atoms): 263 to 2,668 s each on 16 vCPUs (AMD EPYC 9755, Intel Xeon, Intel Xeon 6975P-C).", "r²SCAN+rVV10 force constants by finite differences in the DFT code, 2 runs (14 atoms): 595 to 1,172 s each on 8 vCPUs (AMD EPYC 9755, Intel Xeon).", "search for bound states with the learned potential PET-MAD and D3(BJ) (122 atoms): 320 s on 16 vCPUs (Intel Xeon).", "HSE06-D3(BJ) single point, with a search for lower electronic states, 2 runs (108 to 122 atoms): 15 to 27 s each on one H100.", "ωB97M-V single point, with a search for lower electronic states (122 atoms): 45 s on one H100.", "search for low forms with the learned potential PET-MAD and D3(BJ) (108 atoms): 1,801 s on 16 vCPUs (AMD EPYC).", "HSE06-D3(BJ) single point, with a search for lower electronic states (108 atoms): 348 s on 16 vCPUs (Intel Xeon).", "ωB97M-V single point, with a search for lower electronic states (108 atoms): 1,299 s on 16 vCPUs (AMD EPYC).", "r²SCAN+rVV10 relaxation of a molecule in the DFT code, with the learned potential OrbMol-v2 choosing the steps, 2 runs (14 atoms): 19 to 38 s each on 16 vCPUs (AMD EPYC).", "HSE06-D3(BJ) single point of a molecule in the DFT code, with a search for lower electronic states (14 atoms): 12 s on one H100.", "ωB97M-V single point of a molecule in the DFT code, with a search for lower electronic states (14 atoms): 16 s on one H100.", "a run of the DFT code that needed more memory (14 atoms): 55 s on 8 vCPUs (AMD EPYC).", "ωB97M-V single point of a molecule in the DFT code, with a search for lower electronic states (14 atoms): 18 s on one H200."]}